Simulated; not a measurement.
{"formula": "La6P2TeSe3", "space_group": "C2/m", "property": "Bader charges", "method": {"name": "r²SCAN+rVV10, with Bader's analysis of the density", "program": "our DFT code", "known_error": "In our tests on over 100 crystals, our DFT code's and VASP's mean charges of an element differed by 0.01 e in the median, and by about 0.3 e at most, in perchlorates, where our DFT code's match a calculation with all the electrons."}, "notes": ["A Bader charge is not an oxidation state: in a salt it's usually smaller, and in an alloy it also counts how the atoms share the space.", "Our own script averages the atoms' charges, and gives any maximum of the density on a bond between two like atoms of a non-metal or metalloid to those atoms.", "Electrons between the atoms, as in an electride, count as an atom's unless the density has a maximum there.", "The values leave out spin–orbit coupling."], "values": {"mean_charges_e": {"La": 1.59, "P": -1.9, "Te": -1.37, "Se": -1.46}, "mean_basin_volumes_Å3": {"La": 23.3, "P": 32.8, "Te": 39.4, "Se": 33.9}}, "structure": {"cell": {"a": 18.883, "b": 4.324, "c": 8.714, "beta": 103.06}, "sites": [["La", "4i", 0.1712, 0, 0.5747], ["La", "4i", 0.1735, 0, 0.1036], ["La", "4i", 0.4927, 0, 0.7318], ["P", "4i", 0.3323, 0, 0.6653], ["Te", "2a", 0, 0, 0], ["Se", "2c", 0, 0, 0.5], ["Se", "4i", 0.3376, 0, 0.1656]], "relaxed_in": "r²SCAN+rVV10", "starting_structure": "a calculated one from the Alexandria database"}, "ground_state": {"method": "r²SCAN+rVV10", "program": "our DFT code", "energy_above_hull_meV_per_atom": 21, "magnetic_order": "none"}, "run_times": {"this_property": ["Our DFT code, r²SCAN+rVV10 single point with Bader charges (12 atoms, 288 k-points): 26 s on 16 vCPUs (AMD EPYC)."]}}